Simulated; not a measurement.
{"formula": "ScRh6Ir", "space_group": "P4/mmm", "property": "relaxed structure and formation energy", "method": {"name": "r²SCAN", "program": "dft", "known_error": "On alloys and other crystals with few anions or none in our tests, it missed measured formation enthalpies by 0.05 eV per atom and volumes by 1.5% on average. Its competing phases and elements may have used any of our builds. Put on one zero, their energies agreed within 0.13 meV per atom in nine of ten, but about one magnetic run in fifty ended in another state."}, "notes": ["A learned potential took the relaxation's first steps, and DFT finished it. No distortion of lower symmetry was looked for, except any that an order of spins or orbitals brings, so the crystal may be unstable against one.", "The values with spin–orbit coupling rest on a further run, with no atom moved. All the others leave it out.", "The hull is built from a list of measured and predicted phases of these elements, in the same method. Most of those were relaxed by a learned potential and then loosely by DFT, which in a few left the potential's cell as it was.", "In our tests the cohesive energies of 22 transition metals missed by 0.4 eV per atom on average, and a compound carries its elements' errors in proportion.", "The states at the Fermi level are averaged over about 0.1 eV.", "A label such as Rh1 counts that element's sites, in the structure's order.", "The formation energy is relative to hcp Sc (ferromagnetic in r²SCAN, unlike the real metal; the moments lower that metal by about 40 meV per Sc atom), fcc Rh and fcc Ir."], "caution": "Some of these results are doubtful; see the notes after them.", "values": {"formation_energy_eV_per_atom": -0.302, "energy_above_hull_meV_per_atom": 86, "cohesive_energy_eV_per_atom": 5.78, "band_gap_eV": 0.0, "states_at_fermi_level_per_eV_per_atom": 0.99, "unenhanced_sommerfeld_coefficient_mJ_per_K2_per_mol_of_atoms": 2.34, "density_g_per_cm3": 12.39, "volume_Å3_per_atom": 14.32, "magnetic_order": "none", "formation_energy_with_spin_orbit_eV_per_atom": -0.31, "band_gap_with_spin_orbit_eV": 0.0, "states_at_fermi_level_with_spin_orbit_per_eV_per_atom": 1.02, "dimensions_of_bonding": 3, "is_polar": false, "nearest_neighbours_Å": {"Rh–Rh": 2.64, "Rh–Ir": 2.69, "Sc–Rh": 2.72}, "neighbours": {"Sc": "12 Rh (4 at 2.72 and 8 at 2.77 Å) [cuboctahedron]", "Rh1": "2 Sc at 2.72 Å, 2 Ir at 2.72 Å and 8 Rh at 2.73 Å [cuboctahedron]", "Rh2": "8 Rh (2 at 2.64, 4 at 2.73 and 2 at 2.80 Å), 2 Ir at 2.69 Å and 2 Sc at 2.77 Å [cuboctahedron]", "Ir": "12 Rh (8 at 2.69 and 4 at 2.72 Å) [cuboctahedron]"}, "shortest_distances_of_other_pairs_Å": {"Sc–Ir": 3.84, "Sc–Sc": 3.88, "Ir–Ir": 3.88}, "lowest_mixture_of_other_formulas": [{"formula": "ScRh7", "space_group": "Fm-3m", "share_of_atoms": 0.857, "formation_energy_eV_per_atom": -0.364, "structure_is_from": "Alexandria"}, {"formula": "ScIr7", "space_group": "Fm-3m", "share_of_atoms": 0.143, "formation_energy_eV_per_atom": -0.389, "structure_is_from": "Alexandria"}], "energy_above_that_mixture_meV_per_atom": 66}, "structure": {"cell": {"a": 5.432, "c": 3.884}, "sites": [["Sc", "1a", 0, 0, 0], ["Rh", "2f", 0, 0.5, 0], ["Rh", "4k", 0.2573, 0.2573, 0.5], ["Ir", "1c", 0.5, 0.5, 0]], "relaxed_in": "r²SCAN", "before_relaxation": {"source": "a calculated one from the Alexandria database", "space_group": "P4/mmm", "cell": {"a": 5.486, "c": 3.917}, "sites": [["Sc", "1a", 0, 0, 0], ["Rh", "2f", 0, 0.5, 0], ["Rh", "4k", 0.2575, 0.2575, 0.5], ["Ir", "1c", 0.5, 0.5, 0]]}}, "notes_on_the_results": {"notes": ["The crystal lies 86 meV per atom above another structure of this formula, one from OQMD in space group Fm-3m. That structure has a formation energy of −0.389 eV per atom and 14.2 Å³ per atom, and is listed with 8 atoms in its primitive cell. On its own mesh of k-points, that structure's gap is zero in r²SCAN.", "No lower state came from starting with parallel or opposed spins. The first, coarse run had moments, which died in the relaxation."]}, "run_times": {"relaxation_and_ground_state": ["The learned potential PET-MAD, first guess at the structure, which DFT may not use (8 atoms): 9 s on 4 vCPUs (AMD EPYC).", "r²SCAN single point, 20 runs: from 8 s (8 atoms, 320 k-points, light settings) to 47 s (8 atoms, 300 k-points, spin-polarised, light settings) on 4 vCPUs (Intel Xeon), summing to 7.6 min.", "r²SCAN single point (16 atoms, 160 k-points, spin-polarised, light settings): 19 s on 16 vCPUs (Intel Xeon).", "r²SCAN relaxation, 2 runs (8 atoms, 320 k-points, spin-polarised, 5 steps): 7 to 20 s each on 16 vCPUs.", "r²SCAN single point with band energies (8 atoms, 350 k-points, bands at 194 k-points): 39 s on 4 vCPUs (Intel Xeon).", "r²SCAN single point with density of states (8 atoms, 250 k-points, 2,000-point k-mesh for the density of states): 34 s on 4 vCPUs (Intel Xeon).", "r²SCAN+SOC single point with density of states (8 atoms, 250 k-points, 2,000-point k-mesh for the density of states): 37 s on 16 vCPUs (Intel Xeon).", "Together these used 58 vCPU-minutes."]}}